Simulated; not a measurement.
{"formula": "Fe3O3(PO4)", "space_group": "R3m", "property": "Raman spectrum", "method": {"name": "harmonic modes at Γ, from force constants by displacements in r²SCAN+U, and Born charges and Raman tensors by perturbation theory in PBEsol, with Placzek's formula for a powder's areas at 532 nm and 300 K, off resonance", "program": "The DFT code, with our own scripts for the modes, their symmetries and their areas", "known_error": "In our tests on 11 magnets with a gap, ten of them with a U, half of 62 measured Raman lines were met within 1.2%, and nine in ten within 3.8%."}, "notes": ["Strongest means of largest area. Widths aren't calculated, and a narrow line may stand taller.", "At third order the DFT code takes a magnet only in a GGA without a U, whose gap is usually far too narrow, and the response may then be several times too large. So the lines' areas, the permittivity and any longitudinal frequency are unsettled, and nothing that rests on them counts as a value.", "Only a few kinds of bond are examined in naming a mode's motion, so it may also stretch others.", "Scattering by magnons is left out.", "The remaining notes are on the crystal's structure and ground state.", "In our tests on oxides, the gap in r²SCAN with a U missed measured ones by 0.5 eV on average, and was about as often too wide as too narrow.", "r²SCAN+U can choose the wrong magnetic order, or give one to a crystal that really has none."], "caution": "Some of these results are doubtful; see the notes after them.", "values": {"lines_allowed_by_symmetry": 17, "strongest_line_cm-1": null, "strongest_line_percent_of_area": null, "strongest_line_efficiency_1e-9_per_cm_per_sr": null, "total_efficiency_1e-9_per_cm_per_sr": null, "lines": [{"frequency_cm-1": 131, "symmetry": "E", "area_percent_of_strongest": null, "kinetic_energy_and_motion": "O 63%, Fe 25%"}, {"frequency_cm-1": 180, "symmetry": "E", "area_percent_of_strongest": null, "kinetic_energy_and_motion": "Fe 70%, O 30%"}, {"frequency_cm-1": 229, "symmetry": "A1", "area_percent_of_strongest": null, "kinetic_energy_and_motion": "Fe 70%, O 20%"}, {"frequency_cm-1": 249, "symmetry": "E", "area_percent_of_strongest": null, "kinetic_energy_and_motion": "O 79%, Fe 21%"}, {"frequency_cm-1": 307, "symmetry": "A1", "area_percent_of_strongest": null, "kinetic_energy_and_motion": "O 84%"}, {"frequency_cm-1": 326, "symmetry": "E", "area_percent_of_strongest": null, "kinetic_energy_and_motion": "O 77%, Fe 18%; stretches Fe–O"}, {"frequency_cm-1": 349, "symmetry": "A1", "area_percent_of_strongest": null, "kinetic_energy_and_motion": "O 54%, Fe 41%"}, {"frequency_cm-1": 369, "symmetry": "E", "area_percent_of_strongest": null, "kinetic_energy_and_motion": "Fe 89%"}, {"frequency_cm-1": 395, "symmetry": "E", "area_percent_of_strongest": null, "kinetic_energy_and_motion": "O 96%; bends PO₄ groups"}, {"frequency_cm-1": 528, "symmetry": "E", "area_percent_of_strongest": null, "kinetic_energy_and_motion": "O 88%; stretches Fe–O"}, {"frequency_cm-1": 541, "symmetry": "A1", "area_percent_of_strongest": null, "kinetic_energy_and_motion": "O 61%, P 33%; bends PO₄ groups"}, {"frequency_cm-1": 585, "symmetry": "E", "area_percent_of_strongest": null, "kinetic_energy_and_motion": "O 63%, P 29%; bends PO₄ groups"}, {"frequency_cm-1": 622, "symmetry": "A1", "area_percent_of_strongest": null, "kinetic_energy_and_motion": "O 82%; stretches Fe–O"}, {"frequency_cm-1": 663, "symmetry": "E", "area_percent_of_strongest": null, "kinetic_energy_and_motion": "O 94%; stretches Fe–O"}, {"frequency_cm-1": 906, "symmetry": "A1", "area_percent_of_strongest": null, "kinetic_energy_and_motion": "O 66%, P 33%; stretches P–O antisymmetrically"}, {"frequency_cm-1": 1045, "symmetry": "A1", "area_percent_of_strongest": null, "kinetic_energy_and_motion": "O 96%; stretches P–O"}, {"frequency_cm-1": 1080, "symmetry": "E", "area_percent_of_strongest": null, "kinetic_energy_and_motion": "O 64%, P 36%; stretches P–O antisymmetrically"}], "optical_modes_by_where_symmetry_allows_them": {"Raman and infrared": "7A1 + 10E", "neither Raman nor infrared": "3A2"}, "mean_electronic_permittivity_in_PBEsol": null}, "structure": {"cell": {"a": 8.03, "c": 6.871}, "sites": [["Fe", "9b", 0.1298, 0.8702, 0], ["P", "3a", 0, 0, 0.5922], ["O", "3a", 0, 0, 0.8223], ["O", "9b", 0.2066, 0.7934, 0.7745], ["O", "9b", 0.2283, 0.7717, 0.1966]], "relaxed_in": "r²SCAN+U (U = 2.5 eV on Fe)", "starting_structure": "a measured one from the Crystallography Open Database"}, "ground_state": {"method": "r²SCAN+U", "program": "dft", "energy_above_hull_meV_per_atom": 6, "magnetic_order": "antiferromagnetic"}, "notes_on_the_results": {"notes": ["By the unsettled areas, the line of largest area, at 528 cm⁻¹ and of symmetry E, has an efficiency of 5373 × 10⁻⁹ per cm and steradian, and 44% of the area of all the transverse lines. Together, they have 12255 × 10⁻⁹ per cm and steradian.", "For the three strongest lines by the unsettled areas, the sites with at least 15% of the kinetic energy are: O2 (85%) in the E line at 528 cm⁻¹; O2 (79%) in the A1 line at 307 cm⁻¹; O3 (63%) and P (36%) in the E line at 1080 cm⁻¹. An element's sites are numbered in the structure's order.", "With a least direct gap of only 0.76 eV in PBEsol, the Raman strengths are rough, and in our test a gap of 1.2 eV gave ZnO the wrong strongest line. They grow fast as a gap narrows, so any error in the gap shows in them, and a laser of 2.33 eV that is near the real gap, or above it, gives other strengths, by resonance.", "Polar modes are given at their transverse frequencies, with only the Raman area that is scattered within about 15 cm⁻¹ of those. Their longitudinal and oblique waves scatter at other frequencies, up to 1123 cm⁻¹, and are left out of the lines, the total and the shares.", "A separate calculation of its harmonic spectrum, by frozen waves, found no imaginary mode at its own wavevectors."]}, "run_times": {"this_property": ["r²SCAN+U finite-difference Γ-point phonons with their ground state (22 atoms, 4×4×4 k-mesh, spin-polarised): 10 min on 16 vCPUs (AMD EPYC).", "PBEsol single point, 3 runs (22 atoms, spin-polarised): from 11 s (50 k-points) to 29 s (175 k-points) on 4 vCPUs (AMD EPYC), summing to 55 s.", "PBEsol DFPT Raman tensors and χ⁽²⁾ with their ground state (22 atoms, 4×4×4 k-mesh, 6×6×6 k-mesh for the field's response in a reduced basis, spin-polarised): 30 min on 16 vCPUs (AMD EPYC).", "PBEsol DFPT permittivity and Born charges with their ground state (22 atoms, 4×4×4 k-mesh, further k-points of its own for the field's response, spin-polarised): 66 s on 16 vCPUs (Intel Xeon).", "PBEsol single point with band energies, 2 runs (22 atoms, 175 k-points, spin-polarised): 21 s (bands at 47 k-points) and 30 s (bands at 74 k-points) on 16 vCPUs (AMD EPYC).", "Together these used 11 vCPU-hours."]}}